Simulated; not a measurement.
{"formula": "SnS", "space_group": "Pnma", "property": "sound speeds, the Debye temperature, and rough estimates of the thermal conductivity", "method": {"name": "Christoffel's equation for sound, starting from the crystal as relaxed in LAK", "program": "VASP 6.6.1", "run_in": "LAK", "by_quantity": ["Debye temperature, longitudinal speed of sound, transverse speed of sound: LAK, from the elastic constants"], "in_general": "The elastic constants, from strained cells in the ground state's own method, give the speeds and the Debye temperature. Cahill's model gives the conductivity of a glass, and Slack's formula a rough one for the crystal, with no scattering calculated and the anharmonicity guessed from Poisson's ratio. In our test on 51 measured crystals, with r²SCAN's elastic constants, Slack's was typically off by a factor of 2.6, either way. The ground state's own program gives the stresses. Our own scripts fit the elastic constants to them, and apply the published formulas.", "caveats": ["LAK has no long-range dispersion forces, so any speed that rests on contacts between neutral layers, chains or molecules is unsure."]}, "notes": ["LAK has no long-range dispersion forces, so any speed that rests on contacts between neutral layers, chains or molecules is unsure."], "structure": {"cell": {"a": 11.955, "b": 3.992, "c": 4.813}, "sites": [["Sn", "4c", 0.1272, 0.25, 0.1557], ["S", "4c", 0.3415, 0.25, 0.0126]], "relaxed_in": "LAK", "starting_structure": "a measured one from the Crystallography Open Database"}, "values": {"longitudinal_sound_speed_of_a_polycrystal_in_km/s": 2.89, "shear_sound_speed_of_a_polycrystal_in_km/s": 1.7, "Debye_mean_of_the_sound_speeds_in_km/s": 1.84, "highest_sound_speed_in_any_direction_in_km/s": 3.96, "lowest_sound_speed_in_any_direction_in_km/s": 1.37, "acoustic_impedance_of_a_polycrystal_in_MRayl": 12.6, "Debye_temperature_from_the_elastic_constants_in_K": 179, "least_lattice_thermal_conductivity_at_300_K_by_Cahill's_model_in_W/(m_K)": 0.37, "lattice_thermal_conductivity_at_300_K_by_Slack's_formula_in_W/(m_K)": 1.7}, "notes_on_the_results": {"notes": ["Sound, from the elastic constants by VASP's LAK: in a polycrystal 2.89 km/s lengthwise and 1.70 in shear, from a bulk modulus of 19.6 GPa, a shear modulus of 12.7 GPa and a density of 4.36 g/cm³. Its acoustic impedance is 12.6 MRayl.", "The three waves' speeds in km/s are 2.30, 1.80 and 1.57 along a; 3.96, 2.14 and 1.80 along b; 2.47, 2.14 and 1.57 along c. Over all directions they range from 1.37 to 3.96.", "Debye temperature: 179 K, from a mean speed of 1.84 km/s, which is over the single crystal's directions and weights the slowest waves most.", "Cahill's model gives 0.37 W/(m K) at 300 K for the conductivity that its lattice would have as a glass, which is roughly the least that it could have.", "Slack's formula gives 1.7 W/(m K) at 300 K, for 8 atoms in the primitive cell and a Grüneisen parameter of 1.43, which is only guessed from Poisson's ratio, 0.23. No scattering of phonons was calculated."]}, "run_times": {"this_calculation": ["The learned potential PET-OMat, finite-difference Hessian to precondition DFT's relaxation, 7 runs (8 atoms): 13 s each on 4 vCPUs (Intel Xeon), summing to 91 s.", "VASP, LAK relaxation in a fixed cell for the elastic constants, 7 runs (8 atoms, 80 k-points): from 2.3 min (3 steps) to 15 min (14 steps) on 16 vCPUs, summing to 63 min.", "Together these used 17 vCPU-hours."]}}